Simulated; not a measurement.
{"material": "I4₁md NbP(103) on P4/mmm CoPt(100)", "family": "joints between two conductors", "design": {"substrate": "CoPt", "film": "NbP", "fit": 1}, "method": "One abrupt interface between two stoichiometric slabs in vacuum, at 0 K, with the film strained to the substrate. Indices are on the axes of each space group's standard setting. Each crystal was relaxed beforehand in r²SCAN+rVV10 in VASP. The learned potential PET-MAD ranked its faces and endings, and with D3 chose the arrangement, and but for magnetic metals and some other magnets set the film's thinning and inner displacements and each slab's far face, which DFT holds as they are. r²SCAN+rVV10 in our DFT code (PAW, 480 eV, dipole correction) relaxed up to 6 Å on each side of the interface, and the same atoms of each slab alone, for up to three pairs of endings. The values are those of the pair with the highest work of separation less the cost of its two cuts, which is the potential's less what the bare slabs gain in DFT.", "check_against_measurements": {"summary": "The works were compared with published values for 30 pairs. The 6 pairs of solid elements, whose values rest on estimated surface energies, were 0.27 J/m² off (root mean square), but the 24 of a metal on a carbide, nitride or boride, mostly measured as liquid drops and then raised by 28% (the median by which the solid metals' calculated surface energies exceed their liquids' measured surface tensions), were 1.3 J/m² too high on average, and their differences hardly beat predicting none (1.15 against 1.26 J/m²). The work functions of 41 faces, nearly all of elements, were 0.31 eV off, and 0.11 eV too low on average. Works between other compounds, and the distance, are unchecked. About a fifth of the library was added after this comparison: most of its magnets, ordered alloys and semimetals, every crystal of over 24 atoms, and those with Pr, Nd or a noble gas.", "properties": {"work of separation": {"bar": "missed, with an error in a change of 1.18 J/m², against a bar of 0.45 and 1.44 for predicting no change", "least_change_taken_as_resolved": "1.45 J/m²"}, "contact potential": {"bar": "missed, with an error in a change of 0.41 eV, against a bar of 0.30 and 0.82 for predicting no change", "least_change_taken_as_resolved": "0.45 eV"}}}, "warnings": ["Nothing tests how far the two crystals would react in time, or whether this interface could be grown. Other faces, endings or oxygen contents can give very different values."], "caution": "Some of these results are doubtful; see the notes after them.", "substrate": {"formula": "CoPt", "space_group": "P4/mmm", "lattice_lengths_A": [2.672, 2.672, 3.711], "face": "(100)", "cells_in_the_ending": 1, "outer_planes_before_relaxing": "Co, Pt at 1.3 Å, Co at 2.7 Å", "on_the_relaxed_bare_face": "each element's outermost atom lies at a depth of 0.0 Å for Co and 1.0 Å for Pt", "bare_work_function_eV": 4.49}, "film": {"formula": "NbP", "space_group": "I4_1md", "lattice_lengths_A": [3.334, 3.334, 11.399], "face": "(103)", "cells_in_the_ending": 1, "outer_planes_before_relaxing": "P, NbP at 0.6 Å, Nb at 1.3 Å, P at 2.5 Å", "on_the_relaxed_bare_face": "each element's outermost atom lies at a depth of 0.0 Å for P and 0.8 Å for Nb", "note": "The lattice lengths are the unstrained crystal's, and the bare levels the strained film's.", "bare_work_function_eV": 4.95}, "fit": "2 cells of NbP(103) on 5 of CoPt(100), with [010] along [02-1], in 49.6 Å² and 90 atoms; the film is strained by +2.2% and −4.0% in the plane and +1.0% along its normal", "values": {"work_of_separation_J_per_m2": 3.27, "shortest_distance_across_A": 2.14, "contact_potential_eV": 0.46}, "standard_errors": {"work_of_separation_J_per_m2": 0.11, "contact_potential_eV": 0.12, "shortest_distance_across_A": 0.07}, "definitions": {"work_of_separation_J_per_m2": "The energy to part the interface into two relaxed slabs, with the film still strained.", "shortest_distance_across_A": "The shortest distance between an atom of the substrate and one of the film.", "contact_potential_eV": "The film's work function less the substrate's, on the bare faces that join.", "standard_errors": "Rough allowances for tied endings, a field in a slab, charge in r²SCAN's bands or a semimetal's gap on the k-mesh. They aren't statistical, and leave out the method's own error."}, "search": ["the learned potential PET-MAD, with D3's dispersion, relaxed 32 placings of 2 pairs of endings, and has a work of separation of 4.29 J/m² for this one", "CoPt ends, before relaxing and in one cell of its face, in Co, Pt at 1.3 Å, Co at 2.7 Å", "NbP ends, before relaxing and in one cell of its face, in P, NbP at 0.6 Å, Nb at 1.3 Å, P at 2.5 Å", "CoPt's (100) is (110) on the fcc-like axes that are often used for it", "the potential has no spin, and was given Ni in place of Co", "in the search, ferromagnetic CoPt kept its bulk's structure throughout"], "other_endings": ["in the same DFT with CoPt ending in Pt, Co at 1.3 Å, Pt at 2.7 Å, which ranks 0.06 J/m² behind: contact potential +0.22 eV and work of separation 3.49 J/m², with a bare work function of 4.73 eV for CoPt and P–Pt nearest across (its joined cell's furthest atom, of Pt, moved 0.26 Å)", "another pair of endings ties with the first, in this ranking or in the potential's alone, so its values could have come first"], "bonding": "shortest distance across 2.14 Å (P–Co, the film's atom first); contacts within 1.17 times their covalent radii and 0.7 Å of both atoms' shortest: P–Co 18.2 per nm² at 2.14–2.41 Å, P–Pt 4.0 per nm² at 2.46–2.49 Å, Nb–Co 12.1 per nm² at 2.55–2.86 Å, Nb–Pt 2.0 per nm² at 3.15 Å", "structure": {"cell_A": [[-5.344, 3.711, 0.0], [-2.672, -7.422, 0.0], [0.0, 0.0, 38.4]], "symbols": "Pt Co Pt Co Pt Co Pt Co Pt Co Pt Co Pt Co Pt Co Pt Co Pt Co Pt Co Pt Co Pt Co Pt Co Pt Co Pt Co Pt Co Pt Co Pt Co Pt Co Pt Co Pt Co Pt Co Pt Co Pt Co Nb Nb P P Nb Nb P P Nb Nb P P Nb Nb P P Nb Nb P P Nb Nb P P Nb Nb P P Nb Nb P P Nb Nb P P Nb Nb P P", "substrate_atoms": 50, "positions_from_the_learned_potential_A": [[-4.01, -1.86, 7.02], [-5.34, -3.71, 8.35], [-4.01, -1.86, 9.69], [-5.34, -3.71, 11.02], [-4.01, -1.86, 12.36], [-5.34, -3.71, 13.7], [-4.01, -1.86, 15.03], [-5.34, -3.71, 16.37], [-4.01, -1.86, 17.7], [-5.34, -3.71, 19.04], [-4.01, 1.86, 7.02], [-5.34, 0.0, 8.35], [-4.01, 1.86, 9.69], [-5.34, 0.0, 11.02], [-4.01, 1.86, 12.36], [-5.34, 0.0, 13.7], [-4.01, 1.86, 15.03], [-5.34, 0.0, 16.37], [-4.01, 1.86, 17.7], [-5.34, 0.0, 19.04], [-1.34, -1.86, 7.02], [-2.67, -3.71, 8.35], [-1.34, -1.86, 9.69], [-2.67, -3.71, 11.02], [-1.34, -1.86, 12.36], [-2.67, -3.71, 13.7], [-1.34, -1.86, 15.03], [-2.67, -3.71, 16.37], [-1.34, -1.86, 17.7], [-2.67, -3.71, 19.04], [-4.01, -5.57, 7.02], [-2.67, 0.0, 8.35], [-4.01, -5.57, 9.69], [-2.67, 0.0, 11.02], [-4.01, -5.57, 12.36], [-2.67, 0.0, 13.7], [-4.01, -5.57, 15.03], [-2.67, 0.0, 16.37], [-4.01, -5.57, 17.7], [-2.67, 0.0, 19.04], [-6.68, -1.86, 7.02], [0.0, 0.0, 8.35], [-6.68, -1.86, 9.69], [0.0, 0.0, 11.02], [-6.68, -1.86, 12.36], [0.0, 0.0, 13.7], [-6.68, -1.86, 15.03], [0.0, 0.0, 16.37], [-6.68, -1.86, 17.7], [0.0, 0.0, 19.04], [-3.89, -6.47, 31.27], [-3.08, -1.88, 30.85], [-4.16, -3.98, 31.38], [-3.45, 0.53, 30.44], [-2.8, -4.74, 29.25], [-1.88, -0.04, 28.5], [-3.16, -2.27, 28.47], [-4.89, -4.97, 27.87], [-4.28, -0.98, 26.61], [-3.35, -5.59, 25.96], [-1.96, -0.36, 25.98], [-3.72, -3.1, 25.33], [-3.09, 0.9, 24.1], [-4.85, -1.88, 23.4], [-3.43, -5.92, 23.45], [-2.51, -1.27, 22.84], [-4.54, -4.6, 21.56], [-3.72, 0.03, 21.13], [-4.91, -2.15, 20.7], [-1.37, 0.66, 20.52], [-6.57, -4.62, 31.27], [-5.75, -0.02, 30.85], [-6.83, -2.12, 31.38], [-0.78, -1.32, 30.44], [-5.47, -2.88, 29.25], [-4.55, 1.82, 28.5], [-5.83, -0.41, 28.47], [-7.56, -3.12, 27.87], [-1.6, -2.84, 26.61], [-6.03, -3.74, 25.96], [-4.63, 1.49, 25.98], [-6.38, -1.26, 25.32], [-0.41, -0.94, 24.1], [-2.19, -3.73, 23.44], [-6.08, -4.07, 23.44], [-5.26, 0.64, 22.89], [-7.19, -2.83, 21.57], [-1.0, -1.86, 20.89], [-2.1, -4.14, 20.98], [-4.0, 2.36, 20.16]], "relaxed_positions_A": [[-4.01, -1.86, 7.02], [-5.34, -3.71, 8.35], [-4.01, -1.86, 9.69], [-5.34, -3.71, 11.02], [-4.01, -1.86, 12.36], [-5.34, -3.71, 13.7], [-4.0, -1.87, 14.97], [-5.36, -3.7, 16.45], [-4.02, -1.71, 17.59], [-5.27, -3.44, 18.99], [-4.01, 1.86, 7.02], [-5.34, 0.0, 8.35], [-4.01, 1.86, 9.69], [-5.34, 0.0, 11.02], [-4.01, 1.86, 12.36], [-5.34, 0.0, 13.7], [-4.0, 1.92, 15.1], [-5.28, 0.01, 16.18], [-3.96, 1.58, 17.94], [-5.6, -0.31, 19.39], [-1.34, -1.86, 7.02], [-2.67, -3.71, 8.35], [-1.34, -1.86, 9.69], [-2.67, -3.71, 11.02], [-1.34, -1.86, 12.36], [-2.67, -3.71, 13.7], [-1.32, -1.84, 15.05], [-2.74, -3.7, 16.25], [-1.29, -2.26, 17.78], [-3.05, -2.61, 19.61], [-4.01, -5.57, 7.02], [-2.67, 0.0, 8.35], [-4.01, -5.57, 9.69], [-2.67, 0.0, 11.02], [-4.01, -5.57, 12.36], [-2.67, 0.0, 13.7], [-4.01, -5.57, 15.07], [-2.62, 0.02, 16.29], [-3.97, -5.43, 17.86], [-2.29, -0.26, 18.7], [-6.68, -1.86, 7.02], [0.0, 0.0, 8.35], [-6.68, -1.86, 9.69], [0.0, 0.0, 11.02], [-6.68, -1.86, 12.36], [0.0, 0.0, 13.7], [-6.69, -1.9, 15.01], [-0.04, -0.03, 16.4], [-6.69, -1.72, 17.64], [0.21, 0.01, 18.74], [-3.67, -6.22, 31.2], [-2.86, -1.63, 30.77], [-3.94, -3.73, 31.31], [-3.22, 0.78, 30.37], [-2.57, -4.49, 29.18], [-1.65, 0.21, 28.43], [-2.94, -2.02, 28.4], [-4.67, -4.72, 27.79], [-4.05, -0.73, 26.54], [-3.13, -5.34, 25.89], [-1.74, -0.11, 25.9], [-3.49, -2.87, 25.26], [-2.86, 1.14, 24.01], [-4.63, -1.62, 23.35], [-3.21, -5.68, 23.35], [-2.3, -1.01, 22.76], [-4.32, -4.38, 21.46], [-3.46, 0.23, 20.91], [-4.73, -1.89, 20.76], [-1.17, 0.99, 20.13], [-6.34, -4.36, 31.2], [-5.53, 0.23, 30.77], [-6.61, -1.87, 31.31], [-0.55, -1.07, 30.37], [-5.24, -2.63, 29.18], [-4.32, 2.07, 28.43], [-5.61, -0.16, 28.4], [-7.34, -2.86, 27.79], [-1.38, -2.59, 26.54], [-5.8, -3.48, 25.89], [-4.41, 1.74, 25.9], [-6.15, -1.03, 25.26], [-0.19, -0.71, 24.01], [-1.95, -3.48, 23.38], [-5.88, -3.81, 23.34], [-4.98, 0.87, 22.77], [-7.04, -2.61, 21.41], [-0.82, -1.62, 20.83], [-1.89, -3.87, 20.89], [-3.82, 2.57, 20.18]], "largest_force_eV_per_A": 0.055}, "notes_on_the_results": {"warnings": ["The joined cell has rearranged, moving an atom of Co in CoPt by 1.3 Å, and another search could end elsewhere."]}, "run_times": ["structure search with the learned potential PET-MAD and D3 (90 atoms): 140 s on 16 vCPUs (AMD EPYC).", "r²SCAN+rVV10 relaxation of a slab in our DFT code, 6 runs (40 to 90 atoms): 30 to 4,070 s each on 16 vCPUs (AMD EPYC, Intel Xeon).", "r²SCAN+rVV10 single point of a slab in our DFT code, 5 runs (40 to 90 atoms): 32 to 1,016 s each on 16 vCPUs (AMD EPYC, Intel Xeon)."]}